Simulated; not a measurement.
{"formula": "Hf3TiFe4", "space_group": "P4/mmm", "property": "magnetic ground state among collinear orders", "method": {"name": "r²SCAN", "program": "dft", "known_error": "On metals of V to Ni other than oxides and halides in our tests, it told rightly whether a magnet has a net moment or is an antiferromagnet in 82 of 96, made strong magnets' net moments 14% too large on average, and gave moments to 13 of 22 that have no magnetic order. Its competing phases and elements may have used any of our builds. Put on one zero, their energies agreed within 0.13 meV per atom in nine of ten, but about one magnetic run in fifty ended in another state."}, "notes": ["The moments are spins alone, and a site's is that within a sphere whose radius is about 0.4 of its atom's shortest bond.", "A label such as Hf2 counts that element's sites, in the structure's order.", "The values with spin–orbit coupling rest on a further run, with no atom moved and the spins started along c. All the others leave it out.", "r²SCAN puts the magnetic metals Cr, Fe and Co too low in energy beside many of their compounds, so one that has been made can seem unstable, most of all where that element is among its competing phases.", "Plain r²SCAN's moments in the antiferromagnetic metals that we tested were about right where the measured ones are large, but 1 to 2 μB too high where those are about 2 μB or less. Plain r²SCAN also gives moments, small or large, to many metals that have no magnetic order."], "caution": "Some of these results are doubtful; see the notes after them.", "values": {"magnetic_order": "antiferromagnetic", "kind_of_order_is_decided_in_this_method": true, "net_moment_μB_per_formula_unit": 0.0, "site_moments_μB": {"Hf2": [0.09, -0.09], "Fe1": [0.28, -0.28], "Fe2": [1.05, -1.05]}, "with_spin_orbit": {"sizes_of_spin_moments_μB": {"Fe": {"from": 0.19, "to": 1.06}}}, "without_it_on_the_same_k_points": {"sizes_of_spin_moments_μB": {"Fe": {"from": 0.18, "to": 1.06}}}, "list_of_orders": [{"order": "the ground state's order (spins opposed in all of the Fe2–Fe2 pairs at 2.88 Å, none of the Fe1–Fe1 pairs at 3.10 Å and all at 3.12 Å)", "energy_meV_per_magnetic_atom": -7.3}, {"order": "spins opposed in all of the Fe2–Ti pairs at 2.62 Å, none of the Fe2–Fe2 pairs at 2.88 Å, none of the Fe1–Fe1 pairs at 3.10 Å and all at 3.12 Å (0.6 μB on Ti)", "energy_meV_per_magnetic_atom": -3.8}, {"order": "spins opposed in all of the Fe2–Ti pairs at 2.62 Å, none of the Fe2–Fe2 pairs at 2.88 Å, none of the Fe1–Fe1 pairs at 3.10 Å and none at 3.12 Å (0.6 μB on Ti)", "energy_meV_per_magnetic_atom": 0}]}, "structure": {"cell": {"a": 3.095, "c": 12.302}, "sites": [["Hf", "1a", 0, 0, 0], ["Hf", "2g", 0, 0, 0.2557], ["Ti", "1b", 0, 0, 0.5], ["Fe", "2h", 0.5, 0.5, 0.127], ["Fe", "2h", 0.5, 0.5, 0.3831]], "relaxed_in": "r²SCAN", "starting_structure": "a calculated one from the Alexandria database"}, "ground_state": {"method": "r²SCAN", "program": "dft", "energy_above_hull_meV_per_atom": 72}, "notes_on_the_results": {"notes": ["By their coarse meshes of k-points, the list's energies can be several meV off.", "Spins are opposed in all of the Fe2–Fe2 pairs at 2.88 Å and in none at 3.10 Å. The spins form alternating (001) layers, 2.9 to 9.4 Å apart.", "This is the lowest state found from 37 collinear starts. The list's distances and energies, per magnetic atom, are from rougher runs with fewer k-points, on the structure relaxed from parallel spins. With the full k-points, and relaxed only where that promised a gain, this state lies 4.5 meV per magnetic atom below the state that parallel spins led to. Relaxing this order promised next to no gain, so its structure is the one to which the parallel start relaxed. Some spins of a parallel start turned over by themselves, so there is no relaxed parallel state to compare with. The list leaves out further states, from +5.0 up. The atoms that count as magnetic here are half of the Fe."]}}